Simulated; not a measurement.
{"formula": "SrV2SbO8", "space_group": "C2/m", "property": "optical response and colour of a metal", "method": {"name": "r²SCAN+U (U = 1 eV on V)", "program": "dft", "known_error": "In our tests on 21 metals, its reflectance near 633 nm missed the measured one by 4 percentage points in the median, but by 19 to 28 in copper, TiN and AuAl₂, and in an earlier test by 38 in VN."}, "notes": ["The spectrum is that of independent particles, without local fields or spin–orbit coupling. The free electrons' damping isn't calculated, but taken as 0.1 eV. The transitions between bands are smeared by 0.1 eV, and their lifetimes, which would smooth peaks and dips, are left out.", "A reflectance is a flat surface's at normal incidence, and the colour is that of its mirror reflection in daylight. They and ε are means over polarisations. The film is free-standing and has that mean ε, and the sunlight is AM1.5G. The sphere is far smaller than the wavelength, and a value for a range is a mean over photon energy. The dip is the lowest clear local minimum from 390 to 750 nm, and its place is only rough.", "Correlation, which makes the electrons of a narrow d band heavier, is left out, so the real plasma energies are probably lower.", "The lowest plasmon is taken as the first energy at which ε₁ rises through zero with an ε₂ under 2, or under 5 if that zero is sharp. The strongest peak of energy loss can lie far higher. Over 8 eV ε₁ often grazes zero, so the plasmon can be many eV wide, and another zero could have counted. Its energy hasn't been tested against measurement."], "caution": "The crystal's structure or ground state is in some doubt; see the notes after the results.", "structure": {"cell": {"a": 8.501, "b": 5.759, "c": 7.354, "beta": 92.59}, "sites": [["Sr", "2a", 0, 0, 0], ["V", "4i", 0.3732, 0, 0.723], ["Sb", "2c", 0, 0, 0.5], ["O", "4i", 0.2358, 0, 0.5433], ["O", "4i", 0.2912, 0, 0.922], ["O", "8j", 0.0164, 0.2412, 0.2953]], "relaxed_in": "r²SCAN+U (U = 1 eV on V)", "starting_structure": "a calculated one from the Alexandria database"}, "values": {"unscreened_plasma_energy_of_free_electrons_eV": 1.45, "least_unscreened_plasma_energy_over_polarisations_eV": 0.48, "polarisation_of_plasmon_and_onset": "in the direction in which the crystal conducts best", "lowest_plasmon_eV": 8.66, "interband_onset_eV": 0.59, "reflectance_percent": {"450 nm": 11, "550 nm": 15, "633 nm": 11, "650 nm": 10}, "permittivity_at_633_nm": {"ε1": 3.9, "ε2": 0.33}, "dip_in_reflectance": {"wavelength_nm": 440, "reflectance_percent": 6}, "interband_ε2": {"0.5 eV": 0.13, "0.75 eV": 0.71, "1 eV": 6.9, "1.25 eV": 3.6, "1.5 eV": 0.47, "2 eV": 0.36, "3 eV": 0.21, "5 eV": 4.9}, "colour_CIELAB": {"L*": 44, "a*": -12, "b*": 6, "C*": 13}, "sunlight_absorbed_by_an_opaque_piece_percent": 82, "daylight_through_a_10_nm_film_percent": 85, "width_of_hyperbolic_range_eV": 0.49, "absorption_of_a_small_sphere_in_water_um2_per_um3": {"400 to 700 nm": 5.3, "700 to 1350 nm": 8.8}, "mean_interband_ε2_from_800_to_2500_nm": 2.7}, "ground_state": {"method": "r²SCAN+U", "program": "dft", "energy_above_hull_meV_per_atom": 86, "magnetic_order": "none"}, "notes_on_the_results": {"notes": ["The free electrons' plasma energy is 1.45 eV (2.3 along b, 0.8 perpendicular to the bc plane and 0.5 along c). The plasmon is given for light polarised in the direction in which the crystal conducts best. That polarisation's ε₁ first rises through zero at 1.16 eV, but with an ε₂ of 2.4 that is too damped to count as a plasmon. With such a loss a zero counts only if its width is under a fifth of its energy, and this one's width is more than that energy. The lowest zero that is sharp, or has little loss, is the plasmon at 8.66 eV.", "Up to 8 eV, the mean ε₂ of the transitions between bands has local peaks of 7.5 at 1.1 eV, 2.5 at 2.6 eV, 5.1 at 4.9 eV and 5.3 at 6.3 eV. For light polarised in the direction in which the crystal conducts best, the ε₂ of the transitions between bands first reaches 1 at 0.59 eV. A clear window, in which it stays under 1 just above the plasmon, is looked for only where the plasmon lies under 5 eV.", "At 633 nm, depending on the polarisation, the reflectance runs from 8 to 15%, a contrast of 7 points.", "Between 0.5 and 5 eV, a small sphere of it in water absorbs with its most prominent peak at 1.24 eV, where its cross-section for each volume is 22 μm² per μm³ and ε is −2.6 + 2.8i for the polarisation that absorbs most. By 5 eV that cross-section has risen further, to 31. The sphere's plasmon needs ε₁ near −3.5 and a small ε₂.", "From 0.3 eV, the lowest energy that is looked at, to 0.79 eV the crystal is hyperbolic: ε₁ is negative for one polarisation and positive for another, and in both larger in size than ε₂. The loss matters least at 0.44 eV, where ε is −20 + 6.1i along b and 6.6 + 0.29i at 18° from c. Its upper end is set by the negative ε₁, and just beyond it ε is −2.8 + 2.9i along b.", "The remaining notes are on the crystal's structure and ground state.", "The ground state's Fermi level lies about 0.3 eV above a gap of about 3.0 eV, with 1 electron between them for every 12 atoms.", "The crystal comes out as a metal with its U, which suits insulators: a U favours moments, and an order of charges or orbitals that would open a gap can be missed."]}, "run_times": {"this_property": ["r²SCAN+U single point with independent-particle optics (12 atoms, 480 k-points, 240-point k-mesh for the optics, 120 bands, k·p interpolation between the k-points): 36 s on 16 vCPUs (AMD EPYC)."]}}